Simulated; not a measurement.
{"formula": "Mn2VGa", "space_group": "Fm-3m", "property": "relaxed structure and ground state", "method": {"name": "AM05", "program": "VASP 6.6.1", "in_general": "The crystal is relaxed with density functional theory in VASP, a plane-wave PAW code, using AM05, a GGA functional, with spin. DFT starts from a learned potential's guess (PET-MAD or PET-OMat) where that lies near the starting structure, and from the starting structure too where the guess goes far. A few collinear magnetic orders are tried wherever a moment survives, and the relaxation keeps the starting symmetry unless such an order lowers it. All this is at 0 K, for perfectly ordered crystals, without zero-point energy, spin–orbit coupling, a Hubbard U or long-range dispersion forces. VASP gives the energies, forces and stresses, and our own optimiser moves the atoms and the cell, with the stress corrected for the finite cutoff."}, "values": {"volume_Å3_per_atom": 11.74, "density_g_per_cm3": 8.15, "formation_energy_eV_per_atom": -0.269, "band_gap_eV": 0.0, "magnetic_order": "ferrimagnetic", "net_spin_moment_μB_per_formula_unit": 1.93, "largest_atomic_spin_moment_μB": 1.25}, "structure": {"cell": {"a": 5.728}, "sites": [["Mn", "8c", 0.25, 0.25, 0.25], ["V", "4a", 0, 0, 0], ["Ga", "4b", 0.5, 0.5, 0.5]], "relaxed_in": "AM05", "starting_structure": "a calculated one from the Materials Project", "before_relaxation": {"space_group": "Fm-3m", "cell": {"a": 6.058}, "sites": [["Mn", "8c", 0.25, 0.25, 0.25], ["V", "4a", 0, 0, 0], ["Ga", "4b", 0.5, 0.5, 0.5]]}}, "notes_on_the_results": {"notes": ["Relaxed Mn₂VGa: space group Fm-3m, 4 atoms in the primitive cell, 11.74 Å³ per atom, 8.15 g/cm³", "Neighbours: Mn has 4 Ga at 2.48 Å, 4 V at 2.48 Å and 6 Mn at 2.86 Å. V has 8 Mn at 2.48 Å and 6 Ga at 2.86 Å. Ga has 8 Mn at 2.48 Å and 6 V at 2.86 Å.", "Formation energy: −0.269 eV per atom, from fcc Mn (space group Fm-3m, not its usual form), bcc V (space group Im-3m) and α-Ga (space group Cmce).", "Magnetism: ferrimagnetic, with a net moment of 1.93 μB per formula unit (μ₀M = 0.478 T). Spins are opposed in all of the Mn–V pairs at 2.48 Å and in none of the Mn–Mn pairs at 2.86 Å. The moments within atomic spheres, whose radii are about 0.4 of each atom's shortest bond and so grow with it, are Mn 1.25, V −0.58 μB.", "This is the lowest state found from 14 collinear starts. On the structure relaxed from parallel spins, rougher runs with fewer k-points give the states these energies in meV per Mn or V atom, by the share of pairs that are opposed: this order (all of Mn–V at 2.48 Å and none of Mn–Mn at 2.86 Å), 0; 3/4 of Mn–V at 2.48 Å and half of Mn–Mn at 2.86 Å (1.0 μB on Mn and 0.2 μB on V), +31; 2/3 of Mn–Mn at 2.86 Å (0.9 μB on Mn and no moment on V), +36. Some spins of a parallel start turned over by themselves, so there is no relaxed parallel state to compare with. The list leaves out further states, from +48 up.", "Band gap (AM05): none, so it is a metal. The density of states at the Fermi level, averaged over about 0.1 eV, is 0.82 per eV per atom. Its spin polarisation is 89%, in favour of the minority spin."]}, "run_times": {"this_calculation": ["VASP, AM05 single point, 16 runs: from 11 s (4 atoms, 8×8×8 k-mesh, light settings) to 1.7 min (8 atoms, 490 k-points, spin-polarised) on 16 vCPUs, summing to 13 min.", "The learned potential PET-OMat, finite-difference Hessian to precondition DFT's relaxation, 4 runs: from 8 s to 12 s (both of those: 4 atoms) on 4 vCPUs (Intel Xeon), summing to 42 s.", "VASP, AM05 relaxation, 4 runs (spin-polarised): from 84 s (4 atoms, 432 k-points, 4 steps) to 4.3 min (8 atoms, 490 k-points, 3 steps) on 16 vCPUs, summing to 10 min.", "VASP, AM05 single point with band energies (4 atoms, 13×13×13 k-mesh, bands at 96 k-points, spin-polarised): 48 s on 16 vCPUs (AMD EPYC).", "Together these used 6.5 vCPU-hours."]}}